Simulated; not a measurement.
{"material": "amorphous Ta₀.₇Ga₀.₃O₂.₂ on Si", "family": "amorphous insulators on silicon, germanium and other cubic channels", "design": {"channel": "Si", "host": "Ta", "guest": "Ga", "share": 0.3, "nitrogen": 0}, "what": "one periodic stack of amorphous Ta₀.₇Ga₀.₃O₂.₂ and Si(001), with two interfaces", "formula": "Ga11Ta25O95Si88", "method": "A stack is periodic, with two abrupt interfaces on Si(001), and has no native oxide, interlayer, hydrogen or fixed charge. The insulator has just enough extra anions to take the electrons of the faces' cut bonds. The insulator was melted and quenched between the faces by the learned potential PET-MAD, with every mass set to 25 u, under restraints that keep the channel whole, its back bonds free of anions, the anions apart and the film unpolarised. Then r²SCAN relaxed it for up to about eight steps at one k-point, with the channel's inner planes held, and lined up the two sides by the potentials at their atoms. The insulator's edges are medians over 6 cells of the glass alone, which PET-MAD quenched and r²SCAN relaxed. They are from PBE0 with 1/ε∞ of exact exchange, in one snapshot of PET-MAD's zero-point and 300 K vibrations. The channel's edges are HSE06's at r²SCAN's lattice, with the valence edge raised as spin–orbit coupling raises r²SCAN's. The code is our DFT code, but for the channel's lattice and spin–orbit shift and the glass's ε∞, which are VASP's.", "check_against_measurements": {"summary": "This method failed its check, against internal photoemission from one group on 12 channels and photoemission from seven groups on silicon. Between channels, a change in the insulator's conduction edge over the channel's valence edge was 0.68 eV off (root mean square), where 0.5 was allowed and predicting no change gives 0.70. A change of insulator was 0.69 eV off for electrons, against 0.64, and 0.87 for holes, against 0.92. Without silica, both were about twice as far off as predicting no change. Against internal photoemission, the conduction edges of insulators other than silica lay 0.5 eV too low on silicon, on average, and 0.5 eV too high on germanium. Barriers for holes were 0.7 eV too high on average, and Al₂O₃'s and HfO₂'s on silicon 0.9 to 2.3 eV too high. Nine of the alloy channels weren't compared, SiGe among them. The channel's gap, which the barrier for electrons subtracts, is unchecked, as are the density, the permittivity and the bonds.", "properties": {}}, "caveats": ["The potential feels no long-range field, and it sets where the ions near the interface end up, and so the interface's dipole. Melting eight pairs again in r²SCAN moved their mean barriers by up to 0.7 eV, and the standard errors leave that out.", "A stack has a gap if r²SCAN gives it over 0.3 eV at its one k-point. The others are averaged in, and the mean is unsound if they are the majority.", "By our own rule, a cell is partly crystallised if its cations' strongest Bragg peak is over half a perfect crystal's. Glassy ones have 0.15 to 0.4 of it, and some lie between.", "The hybrid's gaps of these glasses can miss those of real films by about 2 eV either way. Silica's is 9.9 eV against a measured 8.9 (Afanas'ev and Stesmans, 2000)."], "against_photoemission": "This very pair wasn't compared. In the check's Ta₂O₅ on Si, the barrier for holes is 0.53 eV above one group's measured value. This design may miss by another amount.", "this_stack": {"electron_barrier_ev": 0.874, "hole_barrier_ev": 4.062, "r2scan_gap_at_one_k_point_ev": 0.737}, "mean_of_all_stacks": {"electron_barrier_ev": 0.828, "hole_barrier_ev": 4.109, "percent_with_a_gap": 90.0}, "partly_crystallised": false, "strongest_bragg_peak_of_the_cations": 0.292, "mean_atom_of_the_channel_faces": {"bonds_to_insulator_anions": 2.0, "bonds_to_insulator_cations": 0.0, "bonds_along_the_face": 0.0, "share_with_under_four_bonds": 0.0}, "largest_force_left_ev_angstrom": 0.037, "quench_ps": 14.4, "structure_from_learned_potential": {"lattice_angstrom": [[10.88, 0.0, 0.0], [0.0, 10.88, 0.0], [0.0, 0.0, 32.157]], "sites_fractional": [["Si", 0.9759, 0.982, 0.4261], ["Si", 0.2665, 0.2764, 0.4251], ["Si", 0.0077, 0.5222, 0.4232], ["Si", 0.2334, 0.7098, 0.4251], ["Si", 0.5229, 0.0183, 0.4234], ["Si", 0.7264, 0.2283, 0.4228], ["Si", 0.4751, 0.4827, 0.4191], ["Si", 0.7605, 0.7819, 0.4243], ["Si", 0.1172, 0.3749, 0.3826], ["Si", 0.3711, 0.1244, 0.3845], ["Si", 0.1277, 0.8724, 0.3869], ["Si", 0.3701, 0.6215, 0.377], ["Si", 0.6238, 0.3734, 0.381], ["Si", 0.8729, 0.1225, 0.3815], ["Si", 0.6247, 0.8811, 0.3785], ["Si", 0.8662, 0.6313, 0.3828], ["Si", 0.9979, 0.248, 0.3395], ["Si", 0.2481, 0.9975, 0.3414], ["Si", 0.0008, 0.7519, 0.3406], ["Si", 0.244, 0.4946, 0.3374], ["Si", 0.4964, 0.2479, 0.3393], ["Si", 0.7515, 0.0018, 0.337], ["Si", 0.4995, 0.7507, 0.3383], ["Si", 0.7489, 0.5008, 0.3396], ["Si", 0.125, 0.125, 0.296], ["Si", 0.375, 0.375, 0.296], ["Si", 0.125, 0.625, 0.296], ["Si", 0.375, 0.875, 0.296], ["Si", 0.625, 0.125, 0.296], ["Si", 0.875, 0.375, 0.296], ["Si", 0.625, 0.625, 0.296], ["Si", 0.875, 0.875, 0.296], ["Si", 0.0, 0.0, 0.2537], ["Si", 0.25, 0.25, 0.2537], ["Si", 0.0, 0.5, 0.2537], ["Si", 0.25, 0.75, 0.2537], ["Si", 0.5, 0.0, 0.2537], ["Si", 0.75, 0.25, 0.2537], ["Si", 0.5, 0.5, 0.2537], ["Si", 0.75, 0.75, 0.2537], ["Si", 0.125, 0.375, 0.2115], ["Si", 0.375, 0.125, 0.2115], ["Si", 0.125, 0.875, 0.2115], ["Si", 0.375, 0.625, 0.2115], ["Si", 0.625, 0.375, 0.2115], ["Si", 0.875, 0.125, 0.2115], ["Si", 0.625, 0.875, 0.2115], ["Si", 0.875, 0.625, 0.2115], ["Si", 0.0, 0.25, 0.1692], ["Si", 0.25, 0.0, 0.1692], ["Si", 0.0, 0.75, 0.1692], ["Si", 0.25, 0.5, 0.1692], ["Si", 0.5, 0.25, 0.1692], ["Si", 0.75, 0.0, 0.1692], ["Si", 0.5, 0.75, 0.1692], ["Si", 0.75, 0.5, 0.1692], ["Si", 0.125, 0.125, 0.1269], ["Si", 0.375, 0.375, 0.1269], ["Si", 0.125, 0.625, 0.1269], ["Si", 0.375, 0.875, 0.1269], ["Si", 0.625, 0.125, 0.1269], ["Si", 0.875, 0.375, 0.1269], ["Si", 0.625, 0.625, 0.1269], ["Si", 0.875, 0.875, 0.1269], ["Si", 0.0076, 0.994, 0.0854], ["Si", 0.2526, 0.2518, 0.082], ["Si", 0.004, 0.4959, 0.083], ["Si", 0.2504, 0.7511, 0.0849], ["Si", 0.5011, 0.005, 0.0821], ["Si", 0.7503, 0.251, 0.0836], ["Si", 0.5056, 0.4949, 0.0852], ["Si", 0.7496, 0.7516, 0.0865], ["Si", 0.1343, 0.381, 0.0369], ["Si", 0.3825, 0.1342, 0.0368], ["Si", 0.1299, 0.8703, 0.0401], ["Si", 0.3855, 0.6323, 0.0462], ["Si", 0.6177, 0.3657, 0.0405], ["Si", 0.8855, 0.123, 0.0453], ["Si", 0.6367, 0.8818, 0.0428], ["Si", 0.8707, 0.6231, 0.0456], ["Si", 0.0272, 0.2207, 0.0015], ["Si", 0.2376, 0.0164, 0.9982], ["Si", 0.978, 0.7572, 0.0022], ["Si", 0.2888, 0.5024, 0.9998], ["Si", 0.4504, 0.2712, 0.9795], ["Si", 0.7902, 0.979, 0.0017], ["Si", 0.528, 0.7376, 0.0042], ["Si", 0.7217, 0.5222, 0.0044], ["O", 0.5812, 0.5252, 0.6782], ["O", 0.45, 0.4569, 0.5385], ["Ga", 0.7493, 0.8587, 0.7304], ["Ta", 0.7878, 0.2947, 0.8279], ["O", 0.2416, 0.6915, 0.6144], ["O", 0.155, 0.0943, 0.5445], ["Ta", 0.2196, 0.52, 0.5917], ["O", 0.6272, 0.2337, 0.8188], ["O", 0.4709, 0.8064, 0.9642], ["O", 0.7615, 0.6356, 0.822], ["O", 0.0907, 0.9414, 0.8286], ["O", 0.3467, 0.3582, 0.7056], ["Ga", 0.9976, 0.8303, 0.7332], ["Ta", 0.4276, 0.908, 0.9171], ["O", 0.8776, 0.0285, 0.5538], ["O", 0.4249, 0.3648, 0.7936], ["O", 0.2477, 0.5907, 0.5388], ["O", 0.3118, 0.7074, 0.4684], ["Ta", 0.8602, 0.3865, 0.5088], ["O", 0.9626, 0.2498, 0.955], ["Ta", 0.1295, 0.6232, 0.9176], ["O", 0.3792, 0.178, 0.8562], ["O", 0.3467, 0.478, 0.6314], ["O", 0.2657, 0.5274, 0.7712], ["Ta", 0.6054, 0.7071, 0.844], ["O", 0.8765, 0.1727, 0.7931], ["Ta", 0.4776, 0.8853, 0.7556], ["O", 0.7163, 0.0266, 0.7276], ["O", 0.8067, 0.4201, 0.7918], ["O", 0.6482, 0.166, 0.5595], ["O", 0.4162, 0.2081, 0.54], ["O", 0.8341, 0.5532, 0.7252], ["Ga", 0.4132, 0.3278, 0.6525], ["Ta", 0.3443, 0.4973, 0.835], ["O", 0.8201, 0.389, 0.6378], ["O", 0.2132, 0.3601, 0.8269], ["O", 0.6239, 0.1246, 0.4365], ["O", 0.7333, 0.8616, 0.611], ["O", 0.6898, 0.7541, 0.4674], ["Ta", 0.8812, 0.5974, 0.7813], ["O", 0.0211, 0.6729, 0.9624], ["O", 0.289, 0.9665, 0.9536], ["Ta", 0.1634, 0.8187, 0.6399], ["O", 0.7075, 0.6791, 0.8975], ["O", 0.3262, 0.1758, 0.7666], ["O", 0.3344, 0.1874, 0.637], ["O", 0.821, 0.6179, 0.6402], ["Ga", 0.8542, 0.782, 0.6386], ["O", 0.4968, 0.6965, 0.6144], ["O", 0.3395, 0.2318, 0.9438], ["O", 0.6237, 0.6288, 0.9896], ["O", 0.7058, 0.3222, 0.7075], ["O", 0.976, 0.0021, 0.9068], ["O", 0.4963, 0.7833, 0.8822], ["O", 0.0077, 0.8274, 0.6181], ["O", 0.7818, 0.2888, 0.4643], ["O", 0.5163, 0.9752, 0.6157], ["O", 0.5435, 0.3406, 0.6146], ["Ga", 0.6578, 0.1392, 0.9268], ["O", 0.5393, 0.1535, 0.6793], ["O", 0.2619, 0.9559, 0.6352], ["O", 0.1273, 0.1158, 0.9874], ["O", 0.1397, 0.7867, 0.9029], ["Ta", 0.7151, 0.154, 0.6889], ["O", 0.1479, 0.7953, 0.6979], ["O", 0.0198, 0.043, 0.469], ["O", 0.4022, 0.4124, 0.9861], ["O", 0.7893, 0.4875, 0.959], ["Ta", 0.2744, 0.3367, 0.7562], ["Ta", 0.4023, 0.6067, 0.5082], ["O", 0.5401, 0.0295, 0.9107], ["O", 0.8993, 0.1789, 0.7017], ["O", 0.8721, 0.8772, 0.4361], ["Ta", 0.9536, 0.169, 0.9041], ["O", 0.8982, 0.5037, 0.5502], ["O", 0.8573, 0.7842, 0.7677], ["O", 0.2489, 0.5796, 0.9573], ["O", 0.6941, 0.3893, 0.5335], ["O", 0.2277, 0.5936, 0.8628], ["O", 0.7412, 0.4186, 0.8728], ["O", 0.1076, 0.2783, 0.7481], ["O", 0.224, 0.2482, 0.4739], ["O", 0.5935, 0.8022, 0.723], ["O", 0.2068, 0.3562, 0.5663], ["O", 0.9567, 0.296, 0.8586], ["O", 0.964, 0.2621, 0.5251], ["Ta", 0.4607, 0.1888, 0.807], ["O", 0.3401, 0.6466, 0.6978], ["Ta", 0.4129, 0.0434, 0.6546], ["O", 0.5031, 0.0316, 0.7858], ["O", 0.5047, 0.5502, 0.4633], ["Ga", 0.9014, 0.5034, 0.6057], ["Ga", 0.5801, 0.8463, 0.496], ["O", 0.7566, 0.101, 0.6353], ["Ta", 0.2716, 0.2775, 0.8938], ["O", 0.8743, 0.8424, 0.6915], ["Ga", 0.4488, 0.6052, 0.656], ["Ta", 0.2377, 0.678, 0.7419], ["Ta", 0.73, 0.0303, 0.5805], ["Ga", 0.0671, 0.426, 0.8512], ["O", 0.3344, 0.7903, 0.7716], ["O", 0.5896, 0.8225, 0.8033], ["O", 0.118, 0.6178, 0.4351], ["O", 0.4914, 0.5911, 0.826], ["Ta", 0.1392, 0.9543, 0.8796], ["O", 0.1499, 0.4028, 0.9049], ["O", 0.4831, 0.9459, 0.4653], ["O", 0.3728, 0.3794, 0.4332], ["O", 0.8835, 0.8666, 0.9877], ["O", 0.0618, 0.6818, 0.7557], ["O", 0.3135, 0.9458, 0.8737], ["O", 0.6296, 0.9152, 0.5456], ["Ga", 0.9966, 0.0956, 0.5211], ["Ta", 0.7437, 0.4754, 0.6814], ["O", 0.3938, 0.4093, 0.8809], ["O", 0.4034, 0.9599, 0.7083], ["Ta", 0.8036, 0.5424, 0.9044], ["O", 0.1397, 0.1512, 0.888], ["O", 0.5755, 0.2612, 0.9524], ["Ta", 0.5535, 0.3213, 0.5578], ["O", 0.4935, 0.7331, 0.53], ["O", 0.038, 0.9925, 0.7435], ["O", 0.9456, 0.4748, 0.4663], ["O", 0.9749, 0.5566, 0.8915], ["O", 0.0678, 0.5152, 0.6159], ["Ga", 0.5707, 0.8212, 0.592], ["O", 0.7816, 0.1775, 0.8874], ["Ta", 0.9857, 0.1523, 0.7487], ["O", 0.7572, 0.0528, 0.9602], ["O", 0.0083, 0.5263, 0.8107], ["Ta", 0.25, 0.2279, 0.5314]]}, "structure_after_r2scan": {"lattice_angstrom": [[10.88, 0.0, 0.0], [0.0, 10.88, 0.0], [0.0, 0.0, 32.157]], "sites_fractional": [["Si", 0.9735, 0.9798, 0.4252], ["Si", 0.2671, 0.2756, 0.4221], ["Si", 0.0102, 0.5212, 0.4221], ["Si", 0.2322, 0.7101, 0.4245], ["Si", 0.5221, 0.0174, 0.4215], ["Si", 0.724, 0.2259, 0.4216], ["Si", 0.4725, 0.4817, 0.4186], ["Si", 0.7607, 0.7796, 0.4224], ["Si", 0.1173, 0.3749, 0.3816], ["Si", 0.3712, 0.1237, 0.3832], ["Si", 0.1275, 0.8726, 0.3872], ["Si", 0.3696, 0.6223, 0.377], ["Si", 0.6233, 0.3742, 0.3813], ["Si", 0.8727, 0.1221, 0.3814], ["Si", 0.6246, 0.8799, 0.3776], ["Si", 0.8674, 0.6294, 0.3825], ["Si", 0.9972, 0.2474, 0.3389], ["Si", 0.2473, 0.9966, 0.3407], ["Si", 0.0011, 0.7514, 0.3404], ["Si", 0.2446, 0.4951, 0.337], ["Si", 0.497, 0.2486, 0.3389], ["Si", 0.7516, 0.0017, 0.3366], ["Si", 0.4991, 0.7501, 0.3378], ["Si", 0.749, 0.5002, 0.3392], ["Si", 0.125, 0.125, 0.296], ["Si", 0.375, 0.375, 0.296], ["Si", 0.125, 0.625, 0.296], ["Si", 0.375, 0.875, 0.296], ["Si", 0.625, 0.125, 0.296], ["Si", 0.875, 0.375, 0.296], ["Si", 0.625, 0.625, 0.296], ["Si", 0.875, 0.875, 0.296], ["Si", 0.0, 0.0, 0.2537], ["Si", 0.25, 0.25, 0.2537], ["Si", 0.0, 0.5, 0.2537], ["Si", 0.25, 0.75, 0.2537], ["Si", 0.5, 0.0, 0.2537], ["Si", 0.75, 0.25, 0.2537], ["Si", 0.5, 0.5, 0.2537], ["Si", 0.75, 0.75, 0.2537], ["Si", 0.125, 0.375, 0.2115], ["Si", 0.375, 0.125, 0.2115], ["Si", 0.125, 0.875, 0.2115], ["Si", 0.375, 0.625, 0.2115], ["Si", 0.625, 0.375, 0.2115], ["Si", 0.875, 0.125, 0.2115], ["Si", 0.625, 0.875, 0.2115], ["Si", 0.875, 0.625, 0.2115], ["Si", 0.0, 0.25, 0.1692], ["Si", 0.25, 0.0, 0.1692], ["Si", 0.0, 0.75, 0.1692], ["Si", 0.25, 0.5, 0.1692], ["Si", 0.5, 0.25, 0.1692], ["Si", 0.75, 0.0, 0.1692], ["Si", 0.5, 0.75, 0.1692], ["Si", 0.75, 0.5, 0.1692], ["Si", 0.125, 0.125, 0.1269], ["Si", 0.375, 0.375, 0.1269], ["Si", 0.125, 0.625, 0.1269], ["Si", 0.375, 0.875, 0.1269], ["Si", 0.625, 0.125, 0.1269], ["Si", 0.875, 0.375, 0.1269], ["Si", 0.625, 0.625, 0.1269], ["Si", 0.875, 0.875, 0.1269], ["Si", 0.0059, 0.9945, 0.0853], ["Si", 0.2508, 0.2509, 0.0823], ["Si", 0.0035, 0.4953, 0.0829], ["Si", 0.2503, 0.7493, 0.0848], ["Si", 0.4999, 0.0039, 0.0824], ["Si", 0.7519, 0.2484, 0.0842], ["Si", 0.5013, 0.4995, 0.0854], ["Si", 0.7477, 0.753, 0.0859], ["Si", 0.1291, 0.3761, 0.0359], ["Si", 0.3793, 0.1312, 0.0377], ["Si", 0.1285, 0.8689, 0.0408], ["Si", 0.3784, 0.6287, 0.0437], ["Si", 0.6259, 0.3741, 0.0427], ["Si", 0.8805, 0.1196, 0.0444], ["Si", 0.6311, 0.8805, 0.0412], ["Si", 0.8712, 0.6242, 0.0456], ["Si", 0.0224, 0.2143, 0.0004], ["Si", 0.234, 0.015, 0.9998], ["Si", 0.978, 0.7568, 0.0028], ["Si", 0.2838, 0.4905, 0.9984], ["Si", 0.4878, 0.2824, 0.9963], ["Si", 0.788, 0.975, 0.0003], ["Si", 0.5217, 0.7353, 0.0028], ["Si", 0.7233, 0.528, 0.0041], ["O", 0.5744, 0.5336, 0.6712], ["O", 0.4474, 0.4582, 0.5383], ["Ga", 0.7335, 0.853, 0.7262], ["Ta", 0.7689, 0.2908, 0.827], ["O", 0.2179, 0.6761, 0.6142], ["O", 0.1547, 0.0877, 0.5422], ["Ta", 0.2147, 0.5048, 0.5891], ["O", 0.6091, 0.2301, 0.8157], ["O", 0.4674, 0.7963, 0.9606], ["O", 0.7393, 0.6337, 0.817], ["O", 0.0748, 0.9136, 0.826], ["O", 0.3329, 0.3476, 0.7022], ["Ga", 0.9841, 0.8268, 0.7297], ["Ta", 0.4126, 0.9042, 0.9166], ["O", 0.8768, 0.0237, 0.5545], ["O", 0.4057, 0.3589, 0.7907], ["O", 0.2466, 0.5906, 0.5388], ["O", 0.3108, 0.7102, 0.4685], ["Ta", 0.8596, 0.3829, 0.5069], ["O", 0.9577, 0.2402, 0.9534], ["Ta", 0.1155, 0.6096, 0.9171], ["O", 0.3619, 0.172, 0.8545], ["O", 0.3446, 0.4683, 0.6277], ["O", 0.2532, 0.5258, 0.7668], ["Ta", 0.5823, 0.7054, 0.8405], ["O", 0.8606, 0.1672, 0.7926], ["Ta", 0.4652, 0.8852, 0.75], ["O", 0.6865, 0.0195, 0.7229], ["O", 0.7945, 0.415, 0.7904], ["O", 0.652, 0.1664, 0.5563], ["O", 0.4193, 0.2063, 0.535], ["O", 0.8172, 0.5461, 0.7228], ["Ga", 0.4137, 0.3132, 0.6513], ["Ta", 0.3239, 0.4932, 0.8324], ["O", 0.8123, 0.3813, 0.6358], ["O", 0.1905, 0.363, 0.8203], ["O", 0.6224, 0.1224, 0.4362], ["O", 0.7201, 0.8516, 0.6069], ["O", 0.6883, 0.7465, 0.4653], ["Ta", 0.8623, 0.5952, 0.7787], ["O", 0.021, 0.6666, 0.9641], ["O", 0.2861, 0.9588, 0.9564], ["Ta", 0.1516, 0.8143, 0.6358], ["O", 0.686, 0.6743, 0.893], ["O", 0.3031, 0.172, 0.7653], ["O", 0.3241, 0.1839, 0.6296], ["O", 0.8202, 0.6107, 0.6375], ["Ga", 0.8428, 0.7766, 0.6348], ["O", 0.4636, 0.7287, 0.618], ["O", 0.2937, 0.2261, 0.9411], ["O", 0.6209, 0.6289, 0.989], ["O", 0.6828, 0.3216, 0.7032], ["O", 0.9573, 0.9923, 0.9036], ["O", 0.4735, 0.7823, 0.8775], ["O", 0.9958, 0.8237, 0.6147], ["O", 0.778, 0.2866, 0.4636], ["O", 0.5136, 0.9822, 0.6087], ["O", 0.5415, 0.3361, 0.6118], ["Ga", 0.6457, 0.1309, 0.9274], ["O", 0.5189, 0.1623, 0.6737], ["O", 0.2555, 0.9473, 0.6266], ["O", 0.1182, 0.1053, 0.9877], ["O", 0.1259, 0.7764, 0.9022], ["Ta", 0.6951, 0.1511, 0.6855], ["O", 0.1362, 0.7998, 0.6939], ["O", 0.0166, 0.039, 0.4686], ["O", 0.3964, 0.3989, 0.9861], ["O", 0.7792, 0.486, 0.9578], ["Ta", 0.2561, 0.3323, 0.7529], ["Ta", 0.3999, 0.6086, 0.5079], ["O", 0.5288, 0.0219, 0.9104], ["O", 0.8739, 0.1764, 0.7019], ["O", 0.8693, 0.8759, 0.436], ["Ta", 0.9361, 0.1601, 0.9026], ["O", 0.899, 0.4999, 0.5488], ["O", 0.8424, 0.7798, 0.7636], ["O", 0.2402, 0.5605, 0.9547], ["O", 0.6915, 0.3925, 0.532], ["O", 0.2129, 0.5927, 0.8606], ["O", 0.722, 0.4148, 0.8708], ["O", 0.0881, 0.2763, 0.7444], ["O", 0.2205, 0.2381, 0.4699], ["O", 0.5794, 0.794, 0.7188], ["O", 0.2042, 0.3511, 0.559], ["O", 0.9358, 0.2944, 0.8575], ["O", 0.9585, 0.2565, 0.5247], ["Ta", 0.441, 0.1853, 0.8052], ["O", 0.3218, 0.6385, 0.693], ["Ta", 0.3988, 0.0373, 0.6463], ["O", 0.4829, 0.0297, 0.7817], ["O", 0.5005, 0.5497, 0.4633], ["Ga", 0.8997, 0.4918, 0.6041], ["Ga", 0.5795, 0.8427, 0.4921], ["O", 0.7426, 0.092, 0.6339], ["Ta", 0.2486, 0.2695, 0.892], ["O", 0.86, 0.8404, 0.6877], ["Ga", 0.4345, 0.604, 0.6513], ["Ta", 0.2242, 0.6746, 0.7374], ["Ta", 0.7232, 0.0266, 0.5773], ["Ga", 0.0476, 0.4216, 0.8474], ["O", 0.3213, 0.7914, 0.765], ["O", 0.5701, 0.8188, 0.7985], ["O", 0.1187, 0.6168, 0.436], ["O", 0.4729, 0.5855, 0.8229], ["Ta", 0.1176, 0.9392, 0.8771], ["O", 0.1261, 0.4061, 0.9003], ["O", 0.4793, 0.9422, 0.4628], ["O", 0.3712, 0.3784, 0.4337], ["O", 0.8816, 0.8628, 0.9864], ["O", 0.0472, 0.6756, 0.7494], ["O", 0.2924, 0.9469, 0.8752], ["O", 0.6287, 0.9175, 0.5407], ["Ga", 0.994, 0.091, 0.5207], ["Ta", 0.7315, 0.4719, 0.6775], ["O", 0.3709, 0.4032, 0.8776], ["O", 0.3974, 0.96, 0.7011], ["Ta", 0.7834, 0.54, 0.9027], ["O", 0.1134, 0.1438, 0.8821], ["O", 0.5645, 0.2489, 0.9547], ["Ta", 0.5517, 0.3204, 0.5549], ["O", 0.4966, 0.7332, 0.531], ["O", 0.0176, 0.9896, 0.7418], ["O", 0.9485, 0.469, 0.465], ["O", 0.9521, 0.5628, 0.8916], ["O", 0.0655, 0.4867, 0.6148], ["Ga", 0.5587, 0.8186, 0.5859], ["O", 0.7629, 0.1724, 0.8855], ["Ta", 0.9669, 0.1497, 0.7476], ["O", 0.7583, 0.0492, 0.9579], ["O", 0.9893, 0.5343, 0.8106], ["Ta", 0.2511, 0.2181, 0.5268]]}, "definitions": "The barrier for holes is the channel's valence edge less the insulator's, and that for electrons is the insulator's conduction edge less the channel's. By our own rule, the glass's valence edge passes over one filled level for every 20 anions, which in oxides usually puts it 0.2 to 0.7 eV under the highest, and with nitrogen can put it further. Its conduction edge passes over up to as many empty levels that are spread over fewer than ten atoms.", "run_times": ["r²SCAN and HSE06 on the channel's crystal in our DFT code (8 atoms): 26 s on 16 vCPUs (Intel Xeon).", "melt, quench and vibrations of the glass with PET-MAD, 6 runs (96 atoms): 1,334 to 1,470 s each on 4 vCPUs (AMD EPYC).", "r²SCAN relaxation of the glass in our DFT code, 6 runs (96 atoms): 262 to 1,346 s each on 16 vCPUs (Intel Xeon).", "levels of the glass in our DFT code, once with HSE06 and twice with dielectric-dependent PBE0, 6 runs (96 atoms): 199 to 404 s each on 16 vCPUs (AMD EPYC).", "melt and quench of the insulator on the channel with PET-MAD, 10 runs (219 atoms): 536 to 1,409 s each on 16 vCPUs (AMD EPYC, Intel Xeon).", "r²SCAN relaxation of the stack in our DFT code, 10 runs (219 atoms): 137 to 430 s each on 16 vCPUs (AMD EPYC, Intel Xeon)."]}